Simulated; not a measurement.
{"formula": "Ti4Cr2C3As3", "space_group": "C2/c", "property": "orbital make-up of the electronic states", "method": {"name": "r²SCAN, with Löwdin's projections of the states", "program": "our DFT code", "known_error": "In our tests on 61 crystals, our DFT code and VASP agreed within 0.05 eV on a centre and 1 point on a share nine times in ten, but another choice of orbitals often changes a share by 10 to 60% of itself, and typically moves a centre by 0.1 eV, or by 0.3 for an early metal's d and 0.7 for a metal's p."}, "notes": ["Our DFT code projects the states on free atoms' orbitals, made orthogonal by Löwdin's method, and our own script averages over energy, so counts and shares are approximate.", "A shell's centre is the mean energy of the middle 80% of its filled states, over all its element's atoms, and its marks are the means around their 10% and 90% points. Its count includes its share of the bonds, so a formally empty shell has one too.", "Energies are from the Fermi level, and states are counted down to −17 eV. A shell may have gaps between its marks, so its centre is a mean and needn't be a level. Weight in a distant band can pull a mark far out, and the centre too.", "Densities of states are of both spins, and are converged to about 5%, except beside narrow peaks and in dips. Those at the Fermi level are averaged over about 0.1 eV, so beside a steep edge they take in its tail.", "The rest of the states lies in shells that aren't named, such as most elements' outer s, or in no orbital, as between the atoms. Most metals' empty p shells aren't projected on, so their neighbours' counts and shares take in part of that weight.", "The remaining notes are on the crystal's structure and ground state.", "r²SCAN puts the magnetic metals Cr, Fe and Co too low in energy beside many of their compounds, so one that has been made can seem unstable, most of all where that element is among its competing phases.", "r²SCAN can give a metal moments that are too large, or that the real one lacks, and can choose the wrong order."], "structure": {"cell": {"a": 9.547, "b": 5.508, "c": 12.037, "beta": 105.28}, "sites": [["Ti", "8f", 0.1159, 0.0822, 0.0977], ["Ti", "8f", 0.2169, 0.0837, 0.4023], ["Cr", "8f", 0.0548, 0.4161, 0.9122], ["C", "4c", 0.25, 0.25, 0], ["C", "8f", 0.0837, 0.2487, 0.5], ["As", "4e", 0, 0.9005, 0.25], ["As", "8f", 0.1588, 0.4243, 0.2497]], "relaxed_in": "r²SCAN", "starting_structure": "a calculated one from the Open Quantum Materials Database"}, "values": {"filled_shells": {"Ti 3d": {"electrons_per_atom": 2.9, "centre_eV": -2.84, "lower_mark_eV": null, "upper_mark_eV": -0.4}, "Cr 3d": {"electrons_per_atom": 5.0, "centre_eV": -2.67, "lower_mark_eV": -6.2, "upper_mark_eV": -0.7}, "C 2p": {"electrons_per_atom": 3.4, "centre_eV": -3.75, "lower_mark_eV": -5.5, "upper_mark_eV": -2.1}, "As 4s": {"electrons_per_atom": 1.6, "centre_eV": -11.49, "lower_mark_eV": -13.2, "upper_mark_eV": -8.1}, "As 4p": {"electrons_per_atom": 3.7, "centre_eV": -3.66, "lower_mark_eV": -6.3, "upper_mark_eV": -1.0}}, "states_at_the_fermi_level_per_eV_per_atom": 0.51, "mean_states_per_eV_per_atom_in_ranges_from_the_fermi_level": {"−1.5 to 0 eV": 0.49, "−0.3 to 0 eV": 0.48, "0 to 0.3 eV": 0.35, "0 to 1.5 eV": 0.51}, "shares_at_the_fermi_level_percent": {"Ti 3d": 57, "Cr 3d": 30, "As 4p": 7, "C 2p": 3, "the rest": 4}, "states_at_the_fermi_level_per_eV_per_atom_of_its_element": {"Ti 3d": 0.87, "Cr 3d": 0.91, "C 2p": 0.06, "As 4s": 0.007, "As 4p": 0.14}}, "ground_state": {"method": "r²SCAN", "program": "our DFT code", "energy_above_hull_meV_per_atom": 92, "magnetic_order": "antiferromagnetic"}, "notes_on_the_results": {"notes": ["Part of Ti 3d lies far down, among the s bands, which pull its lower mark down to −7.7 eV, so that isn't given as a value.", "Within 1.5 eV of the Fermi level the density of states, per eV and atom and averaged over about 0.1 eV, is highest (0.79) at the upper end of that range. Within 1.5 eV of the Fermi level it is lowest (0.26) at +0.20 eV."]}, "run_times": {"this_property": ["Our DFT code, r²SCAN single point with density of states (24 atoms, 192 k-points, 1,176-point k-mesh for the density of states, spin-polarised): 18 min on 16 vCPUs (Intel Xeon)."]}}